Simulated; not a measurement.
{"formula": "BeSe", "space_group": "F-43m", "property": "the band gap as a Kohn–Sham gap plus an explicit derivative discontinuity", "method": {"name": "the GLLB-SC potential, starting from the crystal as relaxed in r²SCAN", "program": "GPAW 26.7.0", "run_in": "GLLB-SC", "in_general": "Kuisma and colleagues' potential (2010) models exact exchange, and jumps when an electron is added. It runs self-consistently on the ground state's structure, in any antiferromagnetic order, without spin–orbit coupling. Against measured gaps (Tran and Blaha's list, 2017), at measured cells, ours err by 0.35 eV without bias for 29 common s–p semiconductors. They average 0.8 eV too high for 19 wide-gap insulators, and 0.9 too low for four copper(I) compounds. GPAW gives the levels and the discontinuity, and our own scripts find the band edges. Any check in JDFTx uses pseudopotentials from an atomic solver of our own, since it can't read GPAW's files."}, "structure": {"cell": {"a": 5.163}, "sites": [["Be", "4a", 0, 0, 0], ["Se", "4c", 0.25, 0.25, 0.25]], "relaxed_in": "r²SCAN", "starting_structure": "a calculated one from the Materials Project"}, "values": {"band_gap_in_GLLB-SC_in_eV": 4.24, "excess_of_the_least_direct_gap_over_the_band_gap_in_GLLB-SC_in_eV": 1.71}, "notes_on_the_results": {"notes": ["Band gap in GLLB-SC, by GPAW, on the structure that r²SCAN gave: 4.24 eV, indirect, from Γ to X. The least direct gap is 5.95 eV, at Γ.", "The Kohn–Sham levels lie 2.95 eV apart, and the derivative discontinuity raises the empty ones by 1.29 eV.", "Band gap in r²SCAN itself, by our DFT code in the ground state: 3.13 eV, indirect, from Γ to X."]}, "run_times": {"this_calculation": ["GPAW, GLLB-SC ground state and band-edge search (2 atoms, 7×7×7 k-mesh): 8 s on 16 vCPUs (Intel Xeon)."]}}